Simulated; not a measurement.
{"material": "amorphous Ge₇₉Bi₂₁ oxide", "nominal_atomic_percent": {"Bi": 7.25, "Ge": 27.29, "O": 65.46}, "how_its_cells_were_made": "The learned potential PET-MAD-S 1.6 cooled 6 melts of about 100 atoms (starting temperature 3300 to 3600 K) at 74 to 80 K/ps, with its pressure corrected to DFT's, to 45% of their starting temperature, and then to 300 K in a few ps. VASP, in r²SCAN+rVV10 without spin, then relaxed each glass's atoms and volume at 0 K. Springs kept the hot anions from pairing. So fast a quench leaves more disorder than a real glass has, and the composition may really crystallise or unmix.", "cells": 6, "density": {"method": "The volume that VASP's r²SCAN+rVV10 gave after the learned potential's quench.", "known_error": "It was 4% from the measured density (root mean square) in 45 oxide glasses and dense films.", "g_per_cm3": 4.9}, "thermal_conductivity": {"method": "Calculated by the harmonic theory of Allen and Feldman, in r²SCAN+rVV10 without spin, by our plane-wave PAW DFT code. That relaxed each cell's atoms again at its volume, to 0.003 eV/Å, and found its force constants by perturbation theory, at 500 eV and Γ. They were interpolated to 4×4×4 wavevectors, with the long-ranged forces of the Born charges. A mode's diffusivity sums its couplings to the others by the heat flux, and we gave that sum's delta function a Gaussian's standard deviation of 0.98 to 1.1 meV, which is four spacings of the lower half of the modes. The modes have Bose–Einstein statistics, and the structure is frozen at every temperature. Anharmonicity, the long free paths of sound waves, any electrons' heat and a film's interfaces are left out.", "known_error": "It usually reads low, and it failed its check on films. For about 55 bulk oxide glasses at room temperature, it gave a median 0.8 of the measured value, and 0.65 to 1.1 for eight in ten. About a quarter of those were measured as diffusivities, which we multiplied by our own heat capacities. For 19 oxide and nitride films the median was 0.8 too, but that range was 0.5 to 1.6, and it predicted the changes between one laboratory's films no better than assuming none. In–Zn and In–Ga–Zn oxides read 0.45 to 0.75, and no oxide of Hf or Zr could be checked. Other temperatures are nearly unchecked, and the cold values can be much lower still, as Si₃N₄'s was at 100 K.", "numerical_tests": "In tests on three to fourteen oxide cells each, other k-points, a higher cutoff or HSE06 moved the value at 300 K by under 2%. Twice the atoms moved Al₂O₃'s by 2%, and SiO₂'s by −1 ± 8%. VASP's force constants, with our own sum, agreed within 3% in two cells.", "cautions": ["Some of these results are doubtful; see the notes after them."], "at_300_k_w_per_m_k": 0.493, "its_standard_error_over_the_cells": 0.008, "by_cell_at_300_k_w_per_m_k": {"1": 0.464, "2": 0.493, "3": 0.475, "4": 0.519, "5": 0.507, "6": 0.497}, "thermal_diffusivity_at_300_k_mm2_per_s": 0.253, "by_temperature_w_per_m_k": {"100 K": 0.309, "150 K": 0.386, "200 K": 0.434, "250 K": 0.468, "300 K": 0.493, "400 K": 0.526, "500 K": 0.545, "600 K": 0.558}, "notes_on_the_results": {"cautions": ["In cells 4 and 5, some interpolated modes away from Γ are imaginary, and are left out."]}}, "minimum_thermal_conductivity": {"method": "Cahill and Pohl's formula, for comparison, with the speeds of sound from Voigt's averages of VASP's r²SCAN+rVV10 elastic constants. For those a learned potential proposed how the ions follow a strain.", "known_error": "For about 75 oxides and nitrides, the value at 300 K was a median 1.0 times the measured one, and 0.7 to 1.6 for eight in ten. Such cells' Young's moduli average about a fifth under the measured ones, so the speeds are probably a tenth low.", "longitudinal_and_transverse_speeds_km_per_s": [3.5, 2.0], "at_300_k_w_per_m_k": 0.64, "at_high_temperature_w_per_m_k": 0.67}, "thermodynamics": {"method": "Our harmonic sums over the same r²SCAN+rVV10 modes of our DFT code, at constant volume.", "known_error": "They weren't checked against measurements. They leave out anharmonicity, expansion, the glass transition and the configurational entropy.", "heat_capacity_j_per_g_k": {"100 K": 0.186, "150 K": 0.26, "200 K": 0.317, "250 K": 0.362, "300 K": 0.397, "400 K": 0.446, "500 K": 0.476, "600 K": 0.495}, "vibrational_entropy_at_300_k_j_per_k_and_mole_of_atoms": 21.3, "zero_point_energy_mev_per_atom": 73.5}, "vibrations": {"method": "Our sums over the same harmonic r²SCAN+rVV10 modes and Allen–Feldman diffusivities of our DFT code, with the cells pooled. A participation ratio is 1 where all atoms share a mode's energy equally.", "known_error": "They weren't checked against measurements. In four cells of various glasses, VASP's wavenumbers agreed within about 5 cm⁻¹ (root mean square). So small a cell describes the lowest band poorly, and overstates a localised mode's participation ratio.", "columns": ["per cent of the modes", "their mean diffusivity in mm²/s", "per cent of the conductivity at 300 K", "their mean participation ratio at Γ", "per cent of the infrared intensity at Γ, by the Born charges of every cell"], "by_wavenumber_per_cm": {"0 to 100": [13.7, 0.443, 32.8, 0.27, 0.9], "100 to 200": [17.5, 0.306, 27.9, 0.42, 3.3], "200 to 300": [17.3, 0.257, 21.5, 0.41, 9.7], "300 to 400": [10.7, 0.162, 7.6, 0.3, 8.5], "400 to 500": [6.8, 0.083, 2.1, 0.12, 7.6], "500 to 600": [9.6, 0.098, 3.0, 0.16, 11.5], "600 to 700": [3.8, 0.064, 0.7, 0.08, 6.1], "700 to 800": [6.9, 0.097, 1.3, 0.1, 24.6], "800 to 900": [8.7, 0.182, 2.5, 0.16, 22.1], "900 to 1000": [4.9, 0.099, 0.6, 0.08, 5.4], "1000 to 1100": [0.1, 0.029, 0.0, 0.02, 0.3]}}, "dielectric_response": {"method": "Perturbation theory in r²SCAN+rVV10 by our DFT code, on a shifted 2×2×2 mesh, with the ions' part from the harmonic modes at Γ. One soft mode can dominate that part in a cell, so these are medians over every cell.", "known_error": "These weren't themselves checked against measurements. In 356 oxide cells both constants were a median 2% above those of a method in VASP, whose static constant erred by about 25% against measured oxides. That one was 1.6 to 1.8 times too high for five of nine films with much La or Zr, and only 0.4 to 0.6 of the four highest measured constants, those of Nb₂O₅, SrTa₂O₆, LaLuO₃ and a bismuth borate.", "electronic_dielectric_constant": 3.19, "static_dielectric_constant": 8.74, "mean_born_charges_e": {"Bi": 3.66, "Ge": 3.44, "O": -1.84}}, "run_times": ["r²SCAN+rVV10 relaxation, perturbation theory with a field and Allen–Feldman sums in our DFT code, 6 runs (96 to 104 atoms): 461 to 853 s each on 16 vCPUs (AMD EPYC)."]}